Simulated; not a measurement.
{"formula": "YAl7N8", "space_group": "Cm", "property": "second-order optical susceptibility", "method": {"name": "r²SCAN perturbation theory to third order, for the electrons at low frequency with the ions held", "program": "The DFT code for the response for the crystal's structure, with our own scripts for the figures over directions", "known_error": "In our tests on 17 crystals with gaps over 1.5 eV in r²SCAN, a main entry was typically 15% from the one measured with infrared light and at worst 3 times it, in NaNO₂, and small entries were far rougher."}, "notes": ["The response has local fields but no excitons, and keeps r²SCAN's own gap, which is about 3.8 eV on its k-mesh, though a mesh can miss the band edges.", "d is half of χ⁽²⁾, in Voigt's notation with x along a, y along b and z normal to both. Symmetry, and Kleinman's at low frequency, gives the entries that aren't listed, and all change sign in the inverted crystal.", "A powder's d is Kurtz and Perry's root mean square over orientations, which ignores phase matching. The largest d is a size, without its sign.", "Miller's ratio is the powder's d over the cube of the mean linear susceptibility.", "The remaining notes are on the crystal's structure and ground state.", "The gap in r²SCAN is typically 20 to 30% too narrow, by our tests."], "structure": {"cell": {"a": 10.182, "b": 6.377, "c": 7.505, "beta": 132.21}, "sites": [["Y", "2a", 0, 0, 0], ["Al", "2a", 0.0957, 0, 0.6747], ["Al", "2a", 0.5066, 0, 0.017], ["Al", "2a", 0.5782, 0, 0.6701], ["Al", "4b", 0.2526, 0.2555, 0.5069], ["Al", "4b", 0.3453, 0.2474, 0.1841], ["N", "2a", 0.219, 0, 0.0078], ["N", "2a", 0.285, 0, 0.6752], ["N", "2a", 0.7011, 0, 0.0124], ["N", "2a", 0.7467, 0, 0.6391], ["N", "4b", 0.0348, 0.2706, 0.1953], ["N", "4b", 0.4445, 0.2547, 0.5126]], "relaxed_in": "r²SCAN", "starting_structure": "an ordered model of a disordered alloy, made by putting other elements into a structure from the Materials Project or the Crystallography Open Database and relaxing it with the learned potential PET-OMat"}, "values": {"powder_d_pm_per_V": 3.39, "largest_d_with_pump_and_harmonic_polarised_alike_pm_per_V": 5.31, "light_polarised_for_that_d": "at θ = 61° from z and φ = 113° from x", "d_pm_per_V": {"d32": 3.89, "d33": -2.89, "d13": -2.34, "d12": -2.25, "d31": -0.48, "d11": 0.08}, "refractive_indices_for_light_polarised": {"at θ = 2° from z and φ = 0° from x": 2.148, "along b": 2.151, "at θ = 88° from z and φ = 180° from x": 2.173}, "miller_ratio_pm_per_V": 0.07}, "ground_state": {"method": "r²SCAN", "program": "dft", "energy_above_hull_meV_per_atom": 152, "magnetic_order": "none"}, "notes_on_the_results": {"notes": ["The structure was relaxed with older ones."]}, "run_times": {"this_property": ["r²SCAN DFPT Raman tensors and χ⁽²⁾ with their ground state (16 atoms, 18 k-points, further k-points of its own for the field's response): 5.4 min on 16 vCPUs (Intel Xeon)."]}}